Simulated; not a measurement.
{"material": "amorphous Sn₅₁Zn₄₉ oxide", "family": "amorphous oxide semiconductors", "design": {"base": "Zn", "second": "Sn", "second_percent": 51, "third": null, "third_percent": 0, "fourth": null, "fourth_percent": 0}, "nominal_atomic_percent": {"O": 60.16, "Sn": 20.32, "Zn": 19.52}, "method": "One cell of this glass, which learned potentials quenched from the melt and DFT then relaxed. One cell's values scatter about the glass's. Springs kept the hot anions from pairing. So fast a quench leaves more disorder than a real glass has, and the composition may really crystallise or unmix. VASP then calculated the cells in r²SCAN+rVV10 at one k-point, without spin. A cell counts as relaxed if no force is over 0.15 eV/Å. A learned potential proposes how the ions follow a strain or a field, and directions in which it slides are pinned. That can leave one cell's modulus a fifth too high. The moduli are Voigt's averages, an upper bound. Neighbours are counted within 1.32 times the cation's usual distance to its three nearest anions, and their means are over the cations. The mean bond length averages each kind of bond's median. The formation energy is from the elements' crystals and molecules, whose runs had their own cutoff and k-meshes, with no correction. The electrons' responses are plain r²SCAN's. ε∞ is from our DFT code, by perturbation theory on a 3×3×3 mesh, with the cells as VASP had relaxed them. The ions' part of κ is VASP's, with Born charges from a finite field at one k-point. The spectrum is VASP's, of independent electrons on a 3×3×3 mesh, with the empty bands raised by HSE06's shift. Tauc's line is fitted where α is 30,000 to 200,000 per cm, and no gap is given where it ends well below the cells' lowest transitions. The index is at 633 nm, from our DFT code's ε∞, with that spectrum's dispersion.", "check_against_measurements": {"summary": "Against measurements on dense films and bulk glasses of oxides and oxynitrides, this method's mean error, and its root-mean-square error in a change, were: density 1% low and 5% (45 cases); Young's modulus 18% low and 21% (29 cases); index 1% high and 3% (34 cases); dielectric constant κ 3% low and 37% (76 cases); Tauc gap 13% low and 23% (31 cases, and 1 with no value). Over amorphous materials of all sorts, they were 1% high and 2% for 50 bond lengths, and 1% high and 13% for 53 coordination numbers. No formation energy or thermal conductivity was compared. Those cases had ε∞ from VASP's finite field at one k-point, so the index and κ with our DFT code's ε∞ haven't been compared with measurements.", "properties": {"density": {"bar": "met", "least_change_taken_as_resolved": "12%"}, "Young's modulus": {"bar": "missed, with an error in a change of 21% (23% among films), against a bar of 11% and 64% for predicting no change", "least_change_taken_as_resolved": "26%"}, "refractive index": {"bar": "missed, with an error in a change of 4.1% among films, against a bar of 3.5% and 19% for predicting no change", "least_change_taken_as_resolved": "7%"}, "dielectric constant κ": {"bar": "missed, with an error in a change of 37% (45% among films), against a bar of 15% and 90% for predicting no change", "least_change_taken_as_resolved": "57%"}, "mean bond length": {"bar": "missed, with an error in a change of 2.7% among films, against a bar of 2% and 22% for predicting no change", "least_change_taken_as_resolved": "4%"}, "mean coordination number": {"bar": "missed, with an error in a change of 13% (15% among films), against a bar of 10% and 69% for predicting no change", "least_change_taken_as_resolved": "17%"}}}, "atoms_in_the_cell": {"O": 59, "Sn": 20, "Zn": 19}, "density_g_per_cm3": 6.26, "youngs_modulus_gpa": 109.97, "mean_coordination": 5.154, "mean_bond_length_angstrom": 2.041, "formation_energy_ev_per_atom": -1.687, "static_dielectric_constant": 14.211, "refractive_index": 2.116, "bulk_modulus_gpa": 114.49, "shear_modulus_gpa": 41.036, "electronic_dielectric_constant": 4.253, "hse06_gap_between_levels_at_gamma_ev": 2.424, "failures": [], "structure_from_the_learned_potential": {"cubic_cell_side_angstrom": 10.675, "positions_angstrom": {"O": [[8.711, 3.183, 1.436], [3.763, 9.154, 4.804], [3.685, 8.515, 7.918], [4.386, 1.198, 4.38], [4.021, 5.062, 8.395], [5.707, 7.245, 6.981], [4.62, 3.887, 2.525], [8.86, 9.885, 8.62], [1.223, 8.631, 5.146], [9.164, 9.234, 4.737], [0.844, 3.09, 1.393], [2.052, 3.496, 3.693], [9.286, 2.422, 9.579], [1.036, 3.956, 6.487], [1.241, 9.576, 7.942], [6.633, 10.309, 6.683], [8.728, 0.056, 0.75], [8.335, 7.816, 6.905], [6.654, 0.501, 9.865], [2.575, 1.239, 2.142], [4.151, 6.645, 10.52], [4.21, 7.232, 2.763], [4.078, 1.341, 9.491], [2.049, 1.604, 7.644], [1.535, 6.541, 8.563], [6.597, 3.437, 10.104], [5.938, 8.723, 9.674], [5.195, 10.319, 2.318], [7.901, 0.598, 3.585], [0.039, 6.722, 6.474], [8.725, 6.163, 4.323], [6.899, 6.097, 9.407], [0.039, 0.307, 2.504], [1.108, 4.081, 9.505], [10.089, 8.182, 2.598], [7.479, 4.884, 6.743], [6.12, 2.72, 7.638], [0.458, 9.072, 0.136], [3.968, 3.426, 6.006], [9.392, 5.115, 9.033], [3.286, 9.742, 0.025], [6.149, 1.907, 1.439], [6.921, 5.446, 2.058], [5.729, 5.446, 4.893], [1.04, 6.313, 3.71], [1.395, 1.247, 5.017], [6.394, 8.287, 4.723], [6.837, 2.734, 4.506], [1.731, 6.483, 0.796], [9.666, 5.565, 1.187], [4.163, 0.193, 7.009], [9.9, 3.28, 4.064], [1.301, 0.747, 10.032], [8.888, 7.684, 10.36], [3.413, 3.726, 10.674], [7.42, 8.672, 1.711], [9.341, 1.066, 6.378], [2.322, 9.041, 2.449], [2.939, 6.626, 5.86]], "Sn": [[7.211, 6.636, 5.637], [7.671, 9.382, 10.306], [2.871, 3.301, 1.888], [10.595, 7.309, 0.872], [1.717, 7.831, 7.031], [3.155, 1.622, 5.906], [2.641, 7.611, 4.051], [2.589, 5.494, 9.893], [10.252, 7.486, 4.618], [1.555, 10.423, 1.119], [10.111, 3.89, 0.036], [2.935, 10.426, 8.707], [5.96, 3.773, 5.956], [7.827, 1.869, 0.166], [5.091, 9.03, 6.246], [6.047, 1.282, 3.298], [8.57, 9.845, 6.599], [8.919, 9.835, 2.657], [0.639, 2.063, 3.269], [5.198, 7.035, 8.881]], "Zn": [[7.619, 4.257, 8.628], [5.926, 0.854, 8.059], [5.223, 5.64, 3.087], [4.869, 3.287, 9.143], [4.947, 0.304, 0.374], [8.616, 6.869, 8.542], [6.045, 3.93, 1.194], [3.471, 10.448, 3.341], [7.592, 6.421, 0.588], [5.846, 8.526, 2.887], [2.927, 4.891, 6.697], [8.69, 4.701, 2.85], [0.818, 4.667, 4.705], [2.133, 2.427, 9.488], [8.619, 2.013, 4.872], [0.175, 5.153, 7.764], [0.358, 1.979, 6.666], [10.581, 10.255, 9.267], [3.306, 7.926, 1.017]]}}, "structure_relaxed_by_dft": {"cubic_cell_side_angstrom": 10.655, "positions_angstrom": {"O": [[8.701, 3.161, 1.435], [3.75, 9.128, 4.803], [3.663, 8.487, 7.906], [4.39, 1.189, 4.393], [4.016, 5.059, 8.378], [5.701, 7.237, 6.964], [4.633, 3.84, 2.538], [8.834, 9.884, 8.599], [1.213, 8.621, 5.142], [9.146, 9.223, 4.724], [0.848, 3.081, 1.392], [2.054, 3.493, 3.699], [9.31, 2.379, 9.564], [1.031, 3.941, 6.481], [1.222, 9.565, 7.931], [6.624, 10.299, 6.655], [8.719, 0.044, 0.742], [8.33, 7.806, 6.886], [6.64, 0.499, 9.845], [2.591, 1.237, 2.136], [4.156, 6.637, 10.511], [4.196, 7.207, 2.757], [4.065, 1.348, 9.477], [2.041, 1.603, 7.636], [1.519, 6.538, 8.566], [6.604, 3.42, 10.07], [5.92, 8.729, 9.596], [5.18, 10.301, 2.318], [7.877, 0.594, 3.571], [0.035, 6.703, 6.465], [8.704, 6.15, 4.312], [6.886, 6.096, 9.402], [0.036, 0.309, 2.494], [1.117, 4.081, 9.495], [10.054, 8.156, 2.588], [7.472, 4.879, 6.723], [6.107, 2.712, 7.611], [0.465, 9.056, 0.136], [3.958, 3.421, 5.998], [9.369, 5.087, 9.021], [3.29, 9.723, 0.026], [6.14, 1.898, 1.419], [6.906, 5.437, 2.057], [5.703, 5.446, 4.887], [1.031, 6.301, 3.694], [1.387, 1.234, 5.007], [6.383, 8.285, 4.711], [6.828, 2.743, 4.487], [1.742, 6.463, 0.813], [9.649, 5.549, 1.18], [4.15, 0.184, 7.004], [9.882, 3.285, 4.056], [1.301, 0.752, 10.024], [8.888, 7.679, 10.323], [3.426, 3.733, 0.013], [7.395, 8.638, 1.682], [9.316, 1.072, 6.365], [2.309, 9.019, 2.453], [2.929, 6.614, 5.849]], "Sn": [[7.194, 6.629, 5.621], [7.651, 9.358, 10.27], [2.871, 3.297, 1.893], [10.586, 7.29, 0.867], [1.711, 7.82, 7.028], [3.143, 1.62, 5.902], [2.629, 7.591, 4.044], [2.592, 5.491, 9.883], [10.227, 7.475, 4.611], [1.559, 10.402, 1.123], [10.098, 3.876, 0.034], [2.921, 10.404, 8.698], [5.945, 3.771, 5.938], [7.826, 1.854, 0.155], [5.082, 9.02, 6.236], [6.028, 1.293, 3.283], [8.558, 9.835, 6.583], [8.901, 9.816, 2.644], [0.64, 2.061, 3.265], [5.186, 7.018, 8.861]], "Zn": [[7.592, 4.26, 8.601], [5.915, 0.849, 8.045], [5.205, 5.614, 3.075], [4.859, 3.275, 9.124], [4.935, 0.323, 0.387], [8.606, 6.852, 8.522], [6.048, 3.923, 1.178], [3.461, 10.427, 3.353], [7.592, 6.427, 0.602], [5.832, 8.504, 2.874], [2.903, 4.877, 6.679], [8.667, 4.688, 2.847], [0.791, 4.657, 4.7], [2.136, 2.427, 9.473], [8.599, 2.01, 4.852], [0.167, 5.135, 7.752], [0.347, 1.968, 6.672], [10.546, 10.26, 9.266], [3.317, 7.921, 1.018]]}}, "run_times": ["r²SCAN response to a field in our DFT code, 4 runs (98 to 100 atoms): 26 to 33 s each on one H100."]}